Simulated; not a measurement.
{"formula": "BaFeAsO", "space_group": "P4/nmm", "property": "magnetic ground state among collinear orders", "method": {"name": "r²SCAN", "program": "dft", "known_error": "On metals of V to Ni other than oxides and halides in our tests, it told rightly whether a magnet has a net moment or is an antiferromagnet in 82 of 96, made strong magnets' net moments 14% too large on average, and gave moments to 13 of 22 that have no magnetic order. Its competing phases and elements may have used one too. Put on one zero, their energies agreed within 0.13 meV per atom in nine of ten, but about one magnetic run in fifty ended in another state."}, "notes": ["The moments are spins alone, and a site's is that within a sphere whose radius is about 0.4 of its atom's shortest bond.", "Moments that are too large can reverse the polarisation's sign, as they do in iron.", "In our tests r²SCAN made most magnetic metals' net moments too large, a few by over half. A weak moment can be several times too large, and even a large one may not be real.", "In square sheets of Fe in tetrahedra, r²SCAN gives moments that are too large, and often a gap. Real crystals with such sheets are mostly metals, with smaller moments or, as in FeSe and LiFeAs, no magnetic order."], "caution": "Some of these results are doubtful; see the notes after them.", "values": {"magnetic_order": "ferrimagnetic", "kind_of_order_is_decided_in_this_method": true, "net_moment_μB_per_formula_unit": 0.31, "magnetisation_T": 0.04, "site_moments_μB": {"Fe": [2.96, -2.96], "O": 0.33}, "spin_polarisation_at_fermi_level_percent": -71, "list_of_orders": [{"order": "the ground state's order (spins opposed in all of the Fe–Fe pairs at 3.01 Å and none at 10.01 Å)", "energy_meV_per_magnetic_atom": -306}, {"order": "spins opposed in all of the Fe–Fe pairs at 3.01 Å and all at 10.01 Å", "energy_meV_per_magnetic_atom": -282}, {"order": "spins opposed in half of the Fe–Fe pairs at 3.01 Å and all at 10.01 Å", "energy_meV_per_magnetic_atom": -254}, {"order": "spins opposed in half of the Fe–Fe pairs at 3.01 Å and none at 10.01 Å", "energy_meV_per_magnetic_atom": -152}, {"order": "parallel spins", "energy_meV_per_magnetic_atom": 0}]}, "structure": {"origin_choice": 2, "cell": {"a": 4.178, "c": 10.328}, "sites": [["Ba", "2c", 0.25, 0.25, 0.3687], ["Fe", "2a", 0.75, 0.25, 0], ["As", "2c", 0.25, 0.25, 0.8785], ["O", "2b", 0.75, 0.25, 0.5]], "relaxed_in": "r²SCAN", "starting_structure": "a calculated one from the Open Quantum Materials Database"}, "ground_state": {"method": "r²SCAN", "program": "dft", "energy_above_hull_meV_per_atom": 289}, "notes_on_the_results": {"notes": ["By their coarse meshes of k-points, the list's energies can be several meV off.", "The polarisation is averaged over about 0.1 eV, and is negative since it favours the minority spin.", "Spins are opposed in all of the Fe–Fe pairs at 2.95 Å and in none at 4.18 Å.", "This is the lowest state found from 17 collinear starts. The list's distances and energies, per Fe, are from rougher runs with fewer k-points, on one structure from earlier in the search, far from the final one. With the two compared states relaxed and with the full k-points, this state lies 272 meV per Fe below parallel spins. The list leaves out further states, from +18.5 up."]}}